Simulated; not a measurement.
{"formula": "BaYAgO3", "space_group": "P2_1/m", "property": "band gap", "method": {"name": "HSE06, without phonons or spin–orbit coupling, but for the values that name the coupling", "program": "dft", "known_error": "In our tests on 80 compounds of Cu or Ag, HSE06 missed the measured gap by 0.35 eV on average, and was usually too narrow."}, "notes": ["HSE06's band edges were sought on its k-mesh, at points where the ground state's bands lie at or near their edges, and where its own levels pointed to a narrower gap. So a place that symmetry doesn't fix is usually taken from those bands, and is only rough.", "Coordinates of k are in the reciprocal axes of the conventional cell."], "values": {"band_gap_eV": 3.48, "gap_type": "indirect", "valence_top_at": "near k = (0, 0.3, 0.5)", "conduction_bottom_at": "Γ", "least_direct_gap_eV": 3.76, "least_direct_gap_at": "Γ", "band_gap_with_spin_orbit_eV": 3.45}, "structure": {"cell": {"a": 6.893, "b": 3.608, "c": 9.23, "beta": 104.18}, "sites": [["Ag", "2e", 0.1848, 0.25, 0.0023], ["Ba", "2e", 0.4601, 0.25, 0.6918], ["Y", "2e", 0.0376, 0.25, 0.3439], ["O", "2e", 0.131, 0.25, 0.7741], ["O", "2e", 0.2825, 0.25, 0.2306], ["O", "2e", 0.8083, 0.25, 0.4976]], "relaxed_in": "r²SCAN", "starting_structure": "a calculated one from the Alexandria database"}, "ground_state": {"method": "r²SCAN", "program": "dft", "energy_above_hull_meV_per_atom": 62, "band_gap_eV": 2.69, "magnetic_order": "none"}, "notes_on_the_results": {"notes": ["The gap with spin–orbit coupling is HSE06's, less the 0.03 eV that the coupling takes from the gap in r²SCAN on this structure."]}, "run_times": {"this_property": ["HSE06 single point with band energies (12 atoms, 50 k-points, bands at 9 k-points): 32 s on 16 vCPUs (AMD EPYC).", "r²SCAN+SOC single point with band energies (12 atoms, 48 k-points, with a search for the band edges over many further k-points): 15 s on 16 vCPUs (AMD EPYC).", "Together these used 13 vCPU-minutes.", "Of these, the runs added for a study of the band edges with spin–orbit coupling (methods run: r²SCAN+SOC) used 4.0 vCPU-minutes.", "A calculation may also rest on runs that weren't added for it."]}}